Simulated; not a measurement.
{"formula": "Ag2CuPO4", "space_group": "P1", "property": "surface energy and band edges", "of": {"face": "(0 1 0)", "terminations": ["half a plane of Ag, with O at 0.41 Å, Ag at 0.81 Å and PO at 1.88 Å beneath it as cut", "half a plane of Ag, with Cu at 0.92 Å beneath it as cut"]}, "method": {"name": "r²SCAN on a slab, with HSE06 for the band edges that are marked so", "program": "dft", "known_error": "We haven't tested such a face's values against measurement."}, "notes": ["The surface stress is rough: in our test on one face of a metal, it went from 0.8 to 1.9 N/m with the mesh and the thickness.", "The cut leaves half of one plane on each side, and a face that ends in a whole plane can have very different values.", "The slab's two sides differ, so its energy and stress are their means, and any pair of numbers is in the order of the terminations.", "The slab is bare and stoichiometric. A learned potential (PET-OMat) chose its cut and starting positions, from which r²SCAN relaxed it, with its middle held. A reconstruction may have been missed.", "The remaining notes are on the crystal's structure and ground state.", "r²SCAN binds monovalent Cu in oxides too weakly against divalent Cu and the metal, by about 0.1 eV for each Cu atom in our test against measurement. So it makes Cu₂O unstable against CuO and Cu, though the real one is stable.", "r²SCAN puts Cu's and Ag's filled d levels too high, so such a compound's gap is typically 0.8 to 1.5 eV too narrow, and can close."], "caution": "Some of these results are doubtful; see the notes after them.", "values": {"mean_surface_energy_J_per_m2": 0.57, "ionisation_energy_eV": null, "electron_affinity_eV": null, "mean_tensile_surface_stress_averaged_over_directions_N_per_m": -1.2, "outer_atoms_move_out_from_slab_middle_A": [{"Ag": -0.47}, {"Ag": -0.71}]}, "structure": {"cell": {"a": 4.943, "b": 4.941, "c": 5.217, "alpha": 63.92, "beta": 63.77, "gamma": 84.57}, "sites": [["Ag", "1a", 0, 0, 0], ["Ag", "1a", 0.2493, 0.817, 0.4754], ["Cu", "1a", 0.3914, 0.6081, 0.032], ["P", "1a", 0.6972, 0.2441, 0.5153], ["O", "1a", 0.0062, 0.4254, 0.3734], ["O", "1a", 0.4409, 0.3694, 0.7192], ["O", "1a", 0.6313, 0.2416, 0.2531], ["O", "1a", 0.7284, 0.9109, 0.7309]], "relaxed_in": "r²SCAN", "starting_structure": "a calculated one from the Alexandria database", "slab": {"atoms": 80, "thickness_A": 22.0, "surface_cell": {"a": 4.94, "b": 9.37, "gamma": 88.0}}}, "ground_state": {"method": "r²SCAN", "program": "dft", "energy_above_hull_meV_per_atom": 67, "magnetic_order": "none"}, "notes_on_the_results": {"notes": ["Once relaxed, the slab seems to have an electric field inside, which tilts its levels from one face to the other. So its levels are unreliable, and aren't given as values.", "Relaxing moves O atoms by up to 1.3 Å, so the values are of a face that has rearranged, and may no longer end as it was cut.", "The slab has no gap, because its faces have states of their own or charge passes between them. Moments or a larger reconstruction could open a gap and lower the energy.", "The surface stress isn't converged with thickness: a thinner slab gives -1.0 N/m.", "The cut breaks 13.0 Ag–O (2.37 to 2.72 Å) and 4.3 Cu–O (1.89 Å) bonds per nm², besides 8.6 Ag–Cu (2.61 to 3.00 Å), 4.3 Ag–Ag (2.97 to 3.00 Å) and 2.2 Ag–O (3.04 Å) contacts, for the two new faces together.", "Another cut of this face, which the learned potential puts about as low or lower, wasn't calculated to the end or failed a check."]}, "run_times": {"this_property": ["The learned potential PET-OMat, first guess at the structure, which DFT may not use (8 atoms): 14 s on 4 vCPUs (Intel Xeon).", "The learned potential PET-OMat, screening and relaxations of candidate slabs, 4 runs (at most 128 atoms): from 2.0 min (1 face) to 7.4 min (12 faces) on 16 vCPUs (AMD EPYC), summing to 16 min.", "r²SCAN single point, 22 runs: from 14 s (16 atoms, 144 k-points) to 5.0 min (96 atoms, 55 k-points, cell with vacuum) on 16 vCPUs (AMD EPYC), summing to 43 min.", "r²SCAN single point, 2 runs: 21 s (8 atoms, 288 k-points) and 61 s (16 atoms, 198 k-points) on 4 vCPUs (AMD EPYC).", "r²SCAN relaxation in a fixed cell, 9 runs (cell with vacuum): from 56 s (48 atoms, 15 k-points, 7 steps) to 9.7 min (80 atoms, 32 k-points, 14 steps) on 16 vCPUs (AMD EPYC), summing to 27 min.", "r²SCAN single point with band energies, 2 runs (bands at 22 k-points, cell with vacuum): 4.9 min (80 atoms, 66 k-points) and 7.8 min (96 atoms, 55 k-points) on 16 vCPUs (AMD EPYC).", "r²SCAN single point with band energies, 2 runs (8 atoms, bands at 1 k-point): 16 s (175 k-points) and 16 s (180 k-points) on 4 vCPUs (AMD EPYC).", "HSE06 single point with band energies (8 atoms, 175 k-points, bands at 2 k-points): 26 s on 16 vCPUs (AMD EPYC).", "HSE06 single point, 2 runs (cell with vacuum): 3.4 min (48 atoms, 15 k-points) and 4.8 min (64 atoms, 8 k-points) on 16 vCPUs (AMD EPYC).", "Together these used 29 vCPU-hours.", "These runs were for 4 cuts of its faces together."]}}